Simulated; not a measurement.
{"formula": "IrPSeS3", "space_group": "C2/m", "property": "Bader charges", "method": {"name": "r²SCAN+rVV10, with Bader's analysis of the density", "program": "our DFT code", "known_error": "In our tests on over 100 crystals, our DFT code's and VASP's mean charges of an element differed by 0.01 e in the median, and by about 0.3 e at most, in perchlorates, where our DFT code's match a calculation with all the electrons."}, "notes": ["Sites are numbered by element in the order of the structure's list, and are given only where an element's atoms differ by 0.05 e or more.", "A Bader charge is not an oxidation state: in a salt it's usually smaller, and in an alloy it also counts how the atoms share the space.", "Our own script averages the atoms' charges, and gives any maximum of the density on a bond between two like atoms of a non-metal or metalloid to those atoms.", "The values leave out spin–orbit coupling.", "The remaining notes are on the crystal's structure and ground state.", "The gap in r²SCAN+rVV10 is typically 20 to 30% too narrow, by our tests."], "values": {"mean_charges_e": {"Ir": 0.51, "P": 1.15, "Se": -0.14, "S": -0.5}, "charges_of_unlike_sites_e": {"S1": -0.33, "S2": -0.59}, "mean_basin_volumes_Å3": {"Ir": 16.4, "P": 11.9, "Se": 24.2, "S": 24.1}}, "structure": {"cell": {"a": 11.474, "b": 7.393, "c": 5.896, "beta": 93.92}, "sites": [["Ir", "4g", 0, 0.2427, 0], ["P", "4i", 0.2068, 0, 0.8589], ["Se", "4i", 0.4001, 0, 0.7933], ["S", "4i", 0.1129, 0, 0.1641], ["S", "8j", 0.1431, 0.2364, 0.7251]], "relaxed_in": "r²SCAN+rVV10", "starting_structure": "a calculated one from the Open Quantum Materials Database"}, "ground_state": {"method": "r²SCAN+rVV10", "program": "our DFT code", "energy_above_hull_meV_per_atom": 97, "magnetic_order": "none"}, "run_times": {"this_property": ["Our DFT code, r²SCAN+rVV10 single point with Bader charges (12 atoms, 160 k-points): 12 s on 16 vCPUs (AMD EPYC)."]}}